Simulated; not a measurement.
{"formula": "SrNiRu2O8", "space_group": "C2/m", "property": "magnetic ordering temperature, exchange couplings and magnons", "method": {"name": "r²SCAN linear response, with a classical Monte Carlo", "program": "The DFT code and UppASD 6.0.2"}, "notes": ["The spins are turned slightly, with all the electrons free to relax, and the energy is mapped on E = −Σ J e·e over pairs of unit vectors, so a positive J favours parallel spins.", "The magnons are from linear spin-wave theory without anisotropy.", "The response leaves out the U with which the crystal was relaxed.", "The Curie–Weiss temperature is much rougher than an ordering temperature, and can have the wrong sign where couplings compete.", "A coupling's neighbours are the number of such pairs that an atom of its first site has, on average.", "An element's sites are numbered as they come in the structure.", "The remaining notes are on the crystal's structure and ground state.", "r²SCAN+U can choose the wrong magnetic order, or give one to a crystal that really has none."], "caution": "The crystal's structure or ground state is in some doubt; see the notes after the results.", "structure": {"cell": {"a": 8.348, "b": 5.755, "c": 7.321, "beta": 94.07}, "sites": [["Sr", "2a", 0, 0, 0], ["Ni", "2c", 0, 0, 0.5], ["Ru", "4i", 0.3792, 0, 0.7126], ["O", "4i", 0.2374, 0, 0.5249], ["O", "4i", 0.2962, 0, 0.9275], ["O", "8j", 0.0051, 0.2391, 0.2926]], "relaxed_in": "r²SCAN+U (U = 2.4 eV on Ni)", "starting_structure": "a calculated one from the Alexandria database"}, "values": {"neel_temperature_K": 166, "mean_field_temperature_K": 321, "curie_weiss_temperature_K": -311, "model_keeps_the_order": true, "magnon_bandwidth_meV": 147, "fastest_magnon_speed_km_per_s": 11, "slowest_magnon_speed_km_per_s": 4.3, "mean_spins_with_what_they_induce_μB": {"Ni": 1.58, "Ru": 1.78}, "chief_couplings": [{"pair": "Ni–Ru", "distance_Å": 3.43, "neighbours": 2, "spins": "opposed", "J_meV": -26.9}, {"pair": "Ni–Ru", "distance_Å": 3.46, "neighbours": 4, "spins": "opposed", "J_meV": -16.8}, {"pair": "Ru–Ru", "distance_Å": 3.83, "neighbours": 1, "spins": "parallel", "J_meV": -2.4}, {"pair": "Ru–Ru", "distance_Å": 4.65, "neighbours": 2, "spins": "parallel", "J_meV": -1.4}, {"pair": "Ru–Ru", "distance_Å": 5.65, "neighbours": 2, "spins": "opposed", "J_meV": -0.6}, {"pair": "Ru–Ru", "distance_Å": 6.85, "neighbours": 1, "spins": "parallel", "J_meV": 2.0}, {"pair": "Ni–Ni", "distance_Å": 5.07, "neighbours": 4, "spins": "parallel", "J_meV": -2.3}, {"pair": "Ni–Ni", "distance_Å": 5.76, "neighbours": 2, "spins": "parallel", "J_meV": 3.3}]}, "ground_state": {"method": "r²SCAN+U", "program": "dft", "energy_above_hull_meV_per_atom": 102, "magnetic_order": "antiferromagnetic"}, "notes_on_the_results": {"notes": ["In this calculation it is an insulator. The moments on O1 (0.22 μB), O2 (0.24 μB) and O3 (0.11 μB) count as induced, and not as spins. Induced moments are by Hirshfeld's partitioning.", "All of one atom's couplings add up to: Ni +117, Ru +59.3 meV. In such a sum each counts as positive where it favours this order. The model fades them out between 7 and 14 Å, and each sum is of the faded ones, though the chief couplings are given whole. In the model, parallel spins lie 81 meV per spin above this order, with the structure held.", "In the model this order is stable against every small turn, so no spiral, canting or other order lies lower.", "The response is on a k-mesh of 100 points, with a smearing of 0.05 eV.", "Moments on 4d and 5d elements, here Ru, often shrink when they're turned far, which this model leaves out.", "With the same couplings, quantum spins that all had one S would have mean-field and Curie–Weiss temperatures (S + 1)/S times as large as these classical ones. But the model's moments differ in size, and if the real spins do too, no such factor holds.", "For Cr, Mn, Fe and Ni, r²SCAN's couplings are usually too strong (judging by Alaei et al., arXiv:2504.15764). Classical spins order too low, which partly hides that in the temperature.", "The remaining notes are on the crystal's structure and ground state.", "The crystal has moments on Ru, which has no U, and in our tests on such compounds the gap in r²SCAN+U was typically a third of HSE06's.", "The ground state leaves out spin–orbit coupling, which is strong on Ru, and can change or remove the moments, and with them the order and any gap."]}, "run_times": {"this_property": ["r²SCAN single point (24 atoms, 48 k-points, spin-polarised, light settings): 12 s on 16 vCPUs (AMD EPYC).", "r²SCAN single point with exchange couplings (24 atoms, 100 k-points, spin-polarised): 8.1 min on 16 vCPUs (Intel Xeon).", "UppASD, classical Heisenberg Monte Carlo temperature scan with the model's ground state and spin waves (6 spins and 584 couplings per cell, supercells of some thousands of spins): 5.7 min on 2 vCPUs (AMD EPYC).", "Together these used 2.4 vCPU-hours."]}}